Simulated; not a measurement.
{"formula": "Cs2NiF6", "space_group": "Fm-3m", "property": "band gap", "method": {"name": "HSE06, without phonons or spin–orbit coupling, but for the values that name the coupling", "program": "dft", "known_error": "In our tests on eight compounds of Cr, Fe, Co or Ni without moments, HSE06's gap was always wider than the measured one, by 0.5 to 2.3 eV, about as much as it lay above plain r²SCAN's."}, "notes": ["If this gap lies between the filled and the empty d levels of Ni, HSE06 may overstate it, since in pyrite it sets such levels over 1 eV farther apart than GW does (Zhang and Jiang, 2021, Front. Chem. 9, 747972)."], "structure": {"cell": {"a": 8.896}, "sites": [["Cs", "8c", 0.25, 0.25, 0.25], ["Ni", "4a", 0, 0, 0], ["F", "24e", 0.2003, 0, 0]], "relaxed_in": "r²SCAN+U (U = 2.4 eV on Ni)", "starting_structure": "a calculated one from the Materials Project"}, "values": {"band_gap_eV": 4.61, "gap_type": "indirect", "valence_top_at": "Γ", "conduction_bottom_at": "X", "least_direct_gap_eV": 4.73, "least_direct_gap_at": "X", "band_gap_with_spin_orbit_eV": 4.6}, "ground_state": {"method": "r²SCAN+U", "program": "dft", "energy_above_hull_meV_per_atom": 0, "band_gap_eV": 2.96, "magnetic_order": "none"}, "notes_on_the_results": {"notes": ["The gap with spin–orbit coupling is HSE06's, less the 0.01 eV that the coupling takes from the gap in r²SCAN on this structure."]}, "run_times": {"this_property": ["HSE06 single point (9 atoms, 4×4×4 k-mesh): 9 s on 16 vCPUs (AMD EPYC).", "r²SCAN single point, 2 runs (9 atoms): 7 s (4×4×4 k-mesh) and 8 s (6×6×6 k-mesh) on 4 vCPUs (AMD EPYC).", "r²SCAN single point with band energies, 3 runs (9 atoms, 4×4×4 k-mesh): from 6 s (bands at 32 k-points) to 9 s (bands at 12 k-points) on 4 vCPUs (AMD EPYC), summing to 22 s.", "r²SCAN+SOC single point with band energies (9 atoms, 4×4×4 k-mesh, with a search for the band edges over many further k-points): 7 s on 16 vCPUs (AMD EPYC).", "Together these used 6.7 vCPU-minutes.", "Of these, the runs added for a hybrid functional (methods run: HSE06) used 2.4 vCPU-minutes.", "Of these, the runs added for a study of the band edges with spin–orbit coupling (methods run: r²SCAN, r²SCAN+SOC) used 4.3 vCPU-minutes.", "A calculation may also rest on runs that weren't added for it."]}}